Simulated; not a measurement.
{"formula": "KCaIBr2", "space_group": "Cmcm", "property": "refractive index and optical absorption", "method": {"name": "r²SCAN+rVV10 by independent particles, moved to HSE06's gap, without excitons, local fields, phonons or spin–orbit coupling", "program": "dft", "known_error": "In our tests on 54 crystals with direct gaps over 1.2 eV, it missed the refractive index measured below the gap by 3% on average, while Abbe numbers were about a quarter too high, and absorption near the edge was often only half the measured."}, "notes": ["If p, d or f levels of I form a band edge, spin–orbit coupling mixes them, which can brighten a weak or forbidden transition, though not one that parity forbids, and can shrink the spread between polarisations.", "The onsets rest on HSE06's gap, which is too narrow in such halides, and leave out excitons, which lower a real edge and so take back part of that error. In our tests on five, that gap lay from 1.5 eV under the measured edge of absorption to 0.3 above it.", "Coordinates of k are in the reciprocal axes of the conventional cell.", "The remaining notes are on the crystal's structure and ground state.", "The gap of a halide in r²SCAN+rVV10 is typically 25 to 35% too narrow, by our tests.", "With spin–orbit coupling a gap in r²SCAN+rVV10 is usually too narrow, so it needn't be nearer the real one than the gap without."], "caution": "Some of these results are doubtful; see the notes after them.", "values": {"refractive_index_at_long_wavelengths": 1.8, "electronic_permittivity": 3.23, "refractive_index_at_589_nm": 1.83, "refractive_index_at_589_nm_by_polarisation": {"along a": 1.82, "along b": 1.82, "along c": 1.85}, "birefringence_at_long_wavelengths": 0.029, "birefringence_at_589_nm": 0.034, "abbe_number": 31, "onset_of_direct_absorption_at_1_per_μm_eV": 5.61, "onset_above_band_gap_eV": 0.75, "onset_of_direct_absorption_at_10_per_μm_eV": 6.07, "direct_absorption_at_589_nm_per_μm": 0, "efficiency_of_an_ideal_solar_cell_0.5_μm_thick_by_direct_absorption_percent": 0.0}, "structure": {"cell": {"a": 4.257, "b": 13.713, "c": 11.662}, "sites": [["K", "4c", 0, 0.2264, 0.25], ["Ca", "4a", 0, 0, 0], ["I", "4c", 0, 0.926, 0.25], ["Br", "8f", 0, 0.3638, 0.5554]], "relaxed_in": "r²SCAN+rVV10", "starting_structure": "a calculated one, made by putting other elements into a structure from the Materials Project or the Crystallography Open Database and relaxing it with the learned potential PET-OMat"}, "ground_state": {"method": "r²SCAN+rVV10", "program": "dft", "energy_above_hull_meV_per_atom": 17, "magnetic_order": "none"}, "notes_on_the_results": {"notes": ["Every transition is moved up by 0.63 eV, which makes the least direct gap 4.85 eV, as in HSE06. That is also its band gap.", "The transition across r²SCAN+rVV10's least direct gap, at the zone-boundary point k = (0, 1, 0), is weak: its Kane energy 2|p|²/m is 0.02 eV, as a mean over polarisations (0.05 along a, 0.00 along b and 0.00 along c). The first transition at that point whose mean Kane energy is 1 eV or more lies 1.16 eV higher.", "Direct absorption that is under 1 per μm, but can still matter in a thick piece, begins at the least direct gap of 4.85 eV.", "Some polarisation reaches 1 per μm at 5.04 eV, and at 5.67 eV all of them do, a spread of 0.63 eV. By axis, it is first reached at 5.04 eV along a, 5.67 eV along b and 5.63 eV along c. In between, the strongest absorption falls back to 0.68 per μm, at 5.38 eV.", "Up to 12 eV, the mean ε₂, smoothed by 0.1 eV, has peaks of 6.2 at 6.7 eV and 5.8 at 8.1 eV.", "Spin–orbit coupling, which is left out, narrows the least direct gap by 0.15 eV, and may move the onsets by as much."]}, "run_times": {"this_property": ["HSE06 single point with band energies (10 atoms, 20 k-points, bands at 4 k-points): 21 s on 16 vCPUs (Intel Xeon).", "r²SCAN+rVV10 single point with independent-particle optics (10 atoms, 81 k-points, 119 bands, k·p interpolation between the k-points): 47 s on 4 vCPUs (AMD EPYC).", "r²SCAN+rVV10 single point with independent-particle optics (10 atoms, 81 k-points, 1 k-point for the optics, 38 empty bands): 23 s on 4 vCPUs (AMD EPYC).", "Together these used 10 vCPU-minutes."]}}